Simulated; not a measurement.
{"formula": "C9H4ClErN2O8", "space_group": "P-1", "property": "electric field gradients and quadrupole couplings", "method": {"name": "r²SCAN+rVV10", "program": "our DFT code", "known_error": "In our tests on 74 crystals, 83 quadrupole couplings of various elements lay typically 10% from the measured ones, and within 25% four times in five, though small ones can be far off."}, "notes": ["The gradients are for atoms at rest. Vzz is the tensor's principal value of largest size. A coupling is the size of eQVzz/h, for the isotope's tabulated quadrupole moment Q (Stone, IAEA, INDC(NDS)-0833, 2021). A site's number counts its element's sites in the structure's order.", "Our tests had no ²H, and no ¹⁴N in a molecule. Where water or a CH₃, NH₃ or NH₄ group turns, a measured coupling is an average, and can be far smaller.", "Any hyperfine field from the 4f moments of Er is left out.", "The remaining notes are on the crystal's structure and ground state.", "Er is calculated as trivalent, with its 4f electrons held in the core, so their moment and levels are left out. Its PAW file is pslibrary's, regenerated with an added f projector that was set by agreement with VASP.", "The gap in r²SCAN+rVV10 is usually too narrow, but the 4f levels that are left out, above all Pr's and Tb's, can really lie inside a wide gap, and make the real one narrower still."], "caution": "Some of these results are doubtful; see the notes after them.", "values": {"sites": {"Er": {"Vzz_1e21_V_per_m2": null}, "C1": {"Vzz_1e21_V_per_m2": 3.99, "asymmetry": 0.46}, "C2": {"Vzz_1e21_V_per_m2": 1.73, "asymmetry": 0.63}, "C3": {"Vzz_1e21_V_per_m2": 2.75, "asymmetry": 0.09}, "C4": {"Vzz_1e21_V_per_m2": 3.75, "asymmetry": 0.69}, "C5": {"Vzz_1e21_V_per_m2": -1.23, "asymmetry": 0.92}, "C6": {"Vzz_1e21_V_per_m2": -2.17, "asymmetry": 0.93}, "C7": {"Vzz_1e21_V_per_m2": 2.94, "asymmetry": 0.18}, "C8": {"Vzz_1e21_V_per_m2": -2.73, "asymmetry": 0.08}, "C9": {"Vzz_1e21_V_per_m2": -2.73, "asymmetry": 0.48}, "O1": {"Vzz_1e21_V_per_m2": -13.3, "asymmetry": 0.65, "isotope": "17O", "quadrupole_coupling_size_MHz": 8.24, "highest_NQR_line_MHz": 2.31}, "O2": {"Vzz_1e21_V_per_m2": 11.5, "asymmetry": 0.71, "isotope": "17O", "quadrupole_coupling_size_MHz": 7.14, "highest_NQR_line_MHz": 1.98}, "O3": {"Vzz_1e21_V_per_m2": 20.0, "asymmetry": 0.16, "isotope": "17O", "quadrupole_coupling_size_MHz": 12.4, "highest_NQR_line_MHz": 3.69}, "O4": {"Vzz_1e21_V_per_m2": -12.9, "asymmetry": 0.64, "isotope": "17O", "quadrupole_coupling_size_MHz": 8.0, "highest_NQR_line_MHz": 2.25}, "O5": {"Vzz_1e21_V_per_m2": 18.4, "asymmetry": 0.06, "isotope": "17O", "quadrupole_coupling_size_MHz": 11.4, "highest_NQR_line_MHz": 3.42}, "O6": {"Vzz_1e21_V_per_m2": -11.9, "asymmetry": 0.54, "isotope": "17O", "quadrupole_coupling_size_MHz": 7.39, "highest_NQR_line_MHz": 2.11}, "O7": {"Vzz_1e21_V_per_m2": 19.8, "asymmetry": 0.06, "isotope": "17O", "quadrupole_coupling_size_MHz": 12.3, "highest_NQR_line_MHz": 3.68}, "O8": {"Vzz_1e21_V_per_m2": 20.3, "asymmetry": 0.09, "isotope": "17O", "quadrupole_coupling_size_MHz": 12.5, "highest_NQR_line_MHz": 3.76}, "N1": {"Vzz_1e21_V_per_m2": -8.17, "asymmetry": 0.1, "isotope": "14N", "quadrupole_coupling_size_MHz": 4.04, "highest_NQR_line_MHz": 3.13}, "N2": {"Vzz_1e21_V_per_m2": -5.65, "asymmetry": 0.21, "isotope": "14N", "quadrupole_coupling_size_MHz": 2.79, "highest_NQR_line_MHz": 2.24}, "H1": {"Vzz_1e21_V_per_m2": 2.84, "asymmetry": 0.06, "isotope": "2H", "quadrupole_coupling_size_MHz": 0.196, "highest_NQR_line_MHz": 0.15}, "H2": {"Vzz_1e21_V_per_m2": 2.86, "asymmetry": 0.05, "isotope": "2H", "quadrupole_coupling_size_MHz": 0.198, "highest_NQR_line_MHz": 0.151}, "H3": {"Vzz_1e21_V_per_m2": 3.52, "asymmetry": 0.14, "isotope": "2H", "quadrupole_coupling_size_MHz": 0.243, "highest_NQR_line_MHz": 0.191}, "H4": {"Vzz_1e21_V_per_m2": 2.89, "asymmetry": 0.09, "isotope": "2H", "quadrupole_coupling_size_MHz": 0.2, "highest_NQR_line_MHz": 0.154}, "Cl": {"Vzz_1e21_V_per_m2": -3.05, "asymmetry": 0.35, "Vzz_axis": "towards a neighbouring O", "isotope": "35Cl", "quadrupole_coupling_size_MHz": 6.03, "highest_NQR_line_MHz": 3.08}}}, "structure": {"cell": {"a": 6.908, "b": 7.951, "c": 11.172, "alpha": 101.61, "beta": 109.79, "gamma": 96.83}, "sites": [["Er", "2i", 0.1469, 0.3278, 0.0558], ["C", "2i", 0.0932, 1.0034, 0.1911], ["C", "2i", 0.1699, 0.9586, 0.3204], ["C", "2i", 0.2037, 0.0989, 0.4272], ["C", "2i", 0.1986, 0.6384, 0.2364], ["C", "2i", 0.2063, 0.791, 0.339], ["C", "2i", 0.269, 0.073, 0.5532], ["C", "2i", 0.2755, 0.7661, 0.466], ["C", "2i", 0.3038, 0.9062, 0.5697], ["C", "2i", 0.3847, 0.0972, 0.7592], ["O", "2i", 0.0714, 0.0893, 0.9009], ["O", "2i", 0.1278, 0.6314, 0.1112], ["O", "2i", 0.1697, 0.719, 0.9013], ["O", "2i", 0.1914, 0.1419, 0.183], ["O", "2i", 0.1943, 0.5433, 0.7117], ["O", "2i", 0.2607, 0.5052, 0.2672], ["O", "2i", 0.2908, 0.4527, 0.9104], ["O", "2i", 0.5, 0.6982, 0.8936], ["N", "2i", 0.3198, 0.1895, 0.6736], ["N", "2i", 0.3758, 0.9265, 0.7032], ["H", "2i", 0.1813, 0.2267, 0.4118], ["H", "2i", 0.3103, 0.6408, 0.48], ["H", "2i", 0.4452, 0.8419, 0.7516], ["H", "2i", 0.4402, 0.1471, 0.8648], ["Cl", "2i", 0.2837, 0.5985, 0.8504]], "relaxed_in": "r²SCAN+rVV10", "starting_structure": "a measured one from the Crystallography Open Database"}, "ground_state": {"method": "r²SCAN+rVV10", "program": "our DFT code", "energy_above_hull_meV_per_atom": 513, "magnetic_order_without_4f_moments": "none"}, "notes_on_the_results": {"notes": ["In 10²¹ V/m², Vzz comes out as +26.7 (asymmetry 0.45) at Er. That isn't given as a value, since the 4f electrons are frozen as a round shell, which leaves out their own gradient.", "By Löwdin's projections, Cl's p orbital along the axis of Vzz holds 0.99 electrons, and the two across it 1.01 each on average. These counts move charge from anions to cations, so they compare only between sites with like neighbours, and to about 0.03 electron. In our tests an imbalance of under 0.2 electron followed the gradient poorly.", "Where the asymmetry is near 1, Vzz's sign and axis say little."]}, "run_times": {"this_property": ["Our DFT code, r²SCAN+rVV10 single point with electric field gradients (50 atoms, 72 k-points): 42 s on 16 vCPUs (AMD EPYC).", "Our DFT code, r²SCAN+rVV10 single point (50 atoms, 72 k-points): 55 s on 16 vCPUs (AMD EPYC).", "Together these used 26 vCPU-minutes."]}}